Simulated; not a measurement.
{"formula": "BiIn2Se4", "space_group": "P4/nnc", "property": "effective masses", "method": {"name": "r²SCAN+rVV10 without spin–orbit coupling or phonons, as the bare bands' conductivity masses, averaged over each edge's carriers at 300 K", "program": "The DFT code and BoltzTraP2 26.3.1", "known_error": "Without spin–orbit coupling, masses in compounds of Tl, Pb, Bi, Po or At can be far off, and in our tests on two lead chalcogenides were about four times the measured ones or more."}, "notes": ["A carrier's mass is the harmonic mean over directions.", "The distance to the next band is the least at one k-point, among the states within 0.1 eV of the edge.", "Spin–orbit coupling on its heavy atoms can change the masses markedly.", "Spin–orbit coupling splits a degenerate valence top, and can make the holes' density-of-states mass lighter.", "Coordinates of k are in the reciprocal axes of the conventional cell.", "The remaining notes are on the crystal's structure and ground state.", "Without spin–orbit coupling, the gap in r²SCAN+rVV10 of a compound of Pb, Bi or Po can be far wider than the real one, as it is in PbTe and Bi₂Te₃.", "With spin–orbit coupling a gap in r²SCAN+rVV10 is usually too narrow, so it needn't be nearer the real one than the gap without."], "caution": "The crystal's structure or ground state is in some doubt; see the notes after the results.", "structure": {"origin_choice": 2, "cell": {"a": 7.837, "c": 13.611}, "sites": [["Bi", "4e", 0.25, 0.25, 0.1322], ["In", "4c", 0.25, 0.75, 0.75], ["In", "4d", 0.25, 0.75, 0], ["Se", "16k", 0.064, 0.5789, 0.1257]], "relaxed_in": "r²SCAN+rVV10", "starting_structure": "a guess, made by putting other elements into another crystal's structure, and relaxing or resizing it with learned potentials"}, "values": {"electron_mass_mₑ": 0.36, "electron_masses_by_direction_mₑ": {"in the ab plane": 0.46, "along c": 0.25}, "electron_density_of_states_mass_mₑ": 0.98, "effective_density_of_conduction_states_at_300_K_per_cm3": 2.4e+19, "conduction_bottom_at": "near k = (0.18, 0.18, 0)", "distance_to_the_next_conduction_band_eV": 0.12, "hole_mass_mₑ": 1.6, "hole_masses_by_direction_mₑ": {"in the ab plane": 1.2, "along c": 5.2}, "hole_density_of_states_mass_mₑ": 3.3, "effective_density_of_valence_states_at_300_K_per_cm3": 1.5e+20, "valence_top_at": "A", "distance_to_the_next_valence_band_eV": 0.0}, "ground_state": {"method": "r²SCAN+rVV10", "program": "dft", "energy_above_hull_meV_per_atom": 0, "magnetic_order": "none"}, "notes_on_the_results": {"notes": ["Two bands meet at the valence top.", "The remaining notes are on the crystal's structure and ground state.", "The ground state's band edges weren't searched for again with spin–orbit coupling, so its gap with that may be too wide."]}, "run_times": {"this_property": ["r²SCAN+rVV10 single point with band energies, 6 runs (28 atoms, 18 k-points): from 18 s (bands at 15 k-points) to 2.2 min (bands at 320 k-points) on 16 vCPUs (AMD EPYC), summing to 8.3 min.", "BoltzTraP2, band interpolation and Boltzmann transport (28 atoms, 9 bands, 558 irreducible k-points): 7 s on 4 vCPUs (AMD EPYC).", "Together these used 2.2 vCPU-hours."]}}